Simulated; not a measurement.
{"formula": "CaGe4O9", "space_group": "C2", "property": "point defect", "of": {"defect": "Ca on Ge's site", "site": ["Ge", "4c", 0.2249, 0.286, 0.3173]}, "method": {"name": "r²SCAN supercell at one k-point, searched from several starting structures in PBEsol, corrected for its size, and set against HSE06's band edges", "program": "VASP 6.6.1, with our DFT code for the band edges and the permittivity, and pydefect 0.10.1 for the correction", "known_error": "This sort of defect wasn't checked systematically, but donors' levels deeper than 0.1 eV were 0.4 eV from measured ones on average, and anion vacancies' 0.6 eV; formation energies were 0.5 eV off for Schottky and Frenkel pairs, nearly all in halides, and a like calculation of neutral oxygen vacancies was 0.8 eV off."}, "notes": ["The remaining notes are on the crystal's structure and ground state.", "The gap in r²SCAN is typically 20 to 30% too narrow, by our tests."], "caution": "Some of these results are doubtful; see the notes after them.", "structure": {"cell": {"a": 7.208, "b": 11.119, "c": 4.715, "beta": 116.13}, "sites": [["Ca", "2a", 0, 0, 0], ["Ge", "2a", 0, 0.6865, 0], ["Ge", "2b", 0, 0.5105, 0.5], ["Ge", "4c", 0.2249, 0.286, 0.3173], ["O", "2a", 0, 0.2295, 0], ["O", "4c", 0.1051, 0.8168, 0.8467], ["O", "4c", 0.1441, 0.5718, 0.8755], ["O", "4c", 0.2017, 0.4211, 0.4918], ["O", "4c", 0.2218, 0.6731, 0.4023]], "relaxed_in": "r²SCAN", "starting_structure": "a calculated one from the Open Quantum Materials Database"}, "values": {"host_band_gap_eV": 5.17, "stable_charges": [2, 1, -1, -2], "further_charges_may_be_stable": true, "transition_levels": [{"charges": "+2/+1", "above_valence_band_eV": 1.13, "below_conduction_band_eV": 4.04}, {"charges": "+1/-1", "above_valence_band_eV": 1.74, "below_conduction_band_eV": 3.43}, {"charges": "-1/-2", "above_valence_band_eV": 2.08, "below_conduction_band_eV": 3.08}], "formation_energy_with_fermi_level_at_valence_band_top_eV": {"+2": 2.79, "+1": 3.92, "0": 5.75, "-1": 7.4, "-2": 9.48}, "formation_energy_with_fermi_level_in_mid_gap_eV": 4.32, "growth_for_these_energies": {"favours_the_defect": "most", "chemical_potentials_from_elements_at_0_K_eV": {"Ca": -6.27, "Ge": -3.25}, "in_equilibrium_with": ["the phases into which the crystal would decompose, in its place", "O₂ gas at 1000 K and 1 bar", "solid GeO₂ from the Materials Project", "solid CaGe₂O₅ from the Materials Project"]}, "opposite_growth": {"chemical_potentials_from_elements_at_0_K_eV": {"Ca": -4.64, "Ge": 0.0}, "in_equilibrium_with": ["the phases into which the crystal would decompose, in its place", "elemental Ge", "solid GeO₂ from the Materials Project", "solid CaGe₂O₅ from the Materials Project"], "adds_to_formation_energy_eV": 1.63}, "unpaired_electrons": {"+2": 2, "+1": 1, "-1": 1, "-2": 0}, "capture_of_a_carrier": {"charge_before": -1, "captures": "electron", "zero_phonon_line_eV": 3.08, "relaxation_energy_eV": 2.27, "mean_phonon_energy_meV": 42, "huang_rhys_factor": null, "classical_barrier_to_nonradiative_capture_eV": 0.07, "emission_peak_if_radiative_eV": null, "emission_width_at_300_K_eV": null}}, "ground_state": {"method": "r²SCAN", "program": "our DFT code", "energy_above_hull_meV_per_atom": 27, "magnetic_order": "none"}, "notes_on_the_results": {"notes": ["Charges from +2 to −2 were calculated, in a supercell of 70 atoms whose images lie 10.1 Å apart. There, at one mean-value k-point, away from Γ, VASP relaxed 24 defect structures with PBEsol, and then, with r²SCAN, the best at each charge that the defect held. A relaxation stops, often at its first step in the second functional, once it is predicted to gain under 4 meV more in the first or 8 meV in the second, and that gain is counted. One that runs out of steps may have up to 50 meV left. The size correction (after Kumagai and Oba) uses a static permittivity of 11.2 to 12.0 by axis. Of three sites it is on the one that is lowest at a charge of −2, by 0.11 and 0.81 eV in PBEsol. Its other charges were started only there, and on another site its levels may differ.", "Aligned by the mean electrostatic potential, HSE06's valence-band top lies 0.84 eV below r²SCAN's, and its conduction-band bottom 0.33 eV above r²SCAN's, whose gap is 4.00 eV with the supercell's settings. Unless it is said below, a deep level stays put while those edges move, so its depth changes by that edge's shift.", "The level (+1/−1) takes more than one electron at once, but there the charge 0 lies 0.09 eV higher, so near that a negative U isn't shown.", "At a charge of −2, it has 4 O at 2.09 to 2.13 Å, where Ge had 4 O at 1.74 to 1.77 Å. At a charge of −1, with one unpaired electron and 78% of the atoms' spin on one O, it has 4 O at 2.14 to 2.52 Å, where Ge had 4 O at 1.74 to 1.77 Å (of which 1 O is now 3.05 Å away), and lies 1.4 Å off the site. At a charge of +1, with one unpaired electron and 71% of the atoms' spin on one O, it has 6 O at 2.18 to 2.61 Å, where Ge had 4 O at 1.74 to 1.77 Å, and lies 0.7 Å off the site, and one O atom has moved 1.3 Å away from the defect's site, and two O have formed a bond of 1.48 Å. At a charge of +2, with two unpaired electrons and 68% of the atoms' spin on two O, it has 6 O at 2.17 to 2.57 Å, where Ge had 4 O at 1.74 to 1.77 Å, and lies 0.7 Å off the site, and one O atom has moved 1.3 Å away from the defect's site, and two O have formed a bond of 1.47 Å.", "These energies put the crystal 27 meV per atom above its competing phases of other formulas, which is within the functional's error, so it is taken as level with them, which narrows the chemical potentials' range or fixes them.", "At a charge of −1 the defect can capture an electron from the conduction-band bottom, which frees 3.08 eV. The atoms then move, by 11.4 amu^½ Å in mass-weighted distance, and give 2.27 eV to phonons, so the emission peaks at 0.81 eV. Of that relaxation, 0.59 eV is the correction for the cell's size, mostly for the ions' polarisation beyond it. The motion and its forces are only those within the cell. By the forces that set off that motion, the phonons' mean energy is 42 meV, and so the Huang–Rhys factor is 55. That makes the band 0.72 eV wide at half its height in the cold, and 0.89 eV at 300 K. The two states' parabolas cross 0.07 eV up, which is the classical barrier to capture without light. Any error in HSE06's gap passes into these energies. Stiff modes rule the phonons' mean energy, and far softer ones the atoms' motion, so that Huang–Rhys factor can't be trusted. By these energies so much of what the capture frees goes to phonons that it would hardly give light, so its peak and width are only for information. The electron is taken from its band's edge, though by this method it first traps itself in this crystal, by perhaps 0.19 eV, which would lower the zero-phonon line by as much. In our tests in GaN, this method's emission peaks were 0.15 to 0.9 eV too low.", "O₂ is taken as no richer than at 1000 K and 1 bar, and all else is at 0 K. With the Fermi level less than 0.42 eV below the conduction-band bottom its energy is below zero, so it would form until it had pushed the Fermi level back.", "By this method, the last hole at a charge of +2 is bound hardly more deeply, if at all, than one that traps itself in the perfect crystal, which gains 1.00 eV with its self-interaction avoided. So it may belong or pass to the host, and that charge may not be stable. Each charge's spin was chosen at a k-point that splits degenerate levels, and in PBEsol unless another came close there, so a higher one may be the true one. Only the nearest neighbours are listed, so longer bonds may be left out. HSE06 often makes so wide a gap too narrow, by a few tenths of an eV or, in the widest, by over 2 eV, so levels may lie further from one edge or both than is given, and one just inside the true gap may be missed. The edges' error also passes into the formation energies of charged states, and of those with a shallow or localised carrier."]}, "run_times": {"this_property": ["Our DFT code, r²SCAN single point (14 atoms, 60 k-points): 13 s on 4 vCPUs (AMD EPYC).", "Our DFT code, HSE06 single point with band energies (14 atoms, 36 k-points, bands at 3 k-points): 48 s on 16 vCPUs (AMD EPYC).", "Our DFT code, r²SCAN single point with band energies (14 atoms, 105 k-points, bands at 4 k-points): 20 s on 4 vCPUs (AMD EPYC).", "Our DFT code, r²SCAN DFPT Γ-point phonons, permittivity and Born charges with their ground state (14 atoms, 60 k-points, further k-points of its own for the field's response): 36 s on 16 vCPUs (AMD EPYC).", "pydefect, finite-size charge corrections, 26 runs: 2 to 3 s each on 4 vCPUs (AMD EPYC), summing to 62 s.", "Its runs, timed or not, include those on the perfect crystal, and any on an element, but not those behind its hull of competing phases."]}}